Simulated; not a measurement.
{"formula": "ScMgPd4Ga2", "space_group": "P4/mmm", "property": "electric field gradients and quadrupole couplings", "method": {"name": "r²SCAN", "program": "our DFT code", "known_error": "In our tests on 74 crystals, 83 quadrupole couplings of various elements lay typically 10% from the measured ones, and within 25% four times in five, though small ones can be far off."}, "notes": ["The gradients are for atoms at rest. Vzz is the tensor's principal value of largest size. A coupling is the size of eQVzz/h, for the isotope's tabulated quadrupole moment Q (Stone, IAEA, INDC(NDS)-0833, 2021). A site's number counts its element's sites in the structure's order.", "The gradient at Pd is what is left of large parts that cancel. In our repeats of gradients over 0.3 × 10²¹ V/m² that passed our other checks, our DFT code's and VASP's sizes differed by over a quarter at 3 of 36 sites of Pd and 12 of 55 of Pt."], "caution": "Some of these results are doubtful; see the notes after them.", "values": {"sites": {"Sc": {"Vzz_1e21_V_per_m2": null}, "Mg": {"Vzz_1e21_V_per_m2": 0.18, "asymmetry": 0.0, "isotope": "25Mg", "quadrupole_coupling_size_MHz": 0.87, "highest_NQR_line_MHz": 0.261}, "Pd": {"Vzz_1e21_V_per_m2": 2.36, "asymmetry": 0.38, "isotope": "105Pd", "quadrupole_coupling_size_MHz": 37.7, "highest_NQR_line_MHz": 11.0}, "Ga1": {"Vzz_1e21_V_per_m2": -1.13, "asymmetry": 0.0, "Vzz_axis": "along c", "isotope": "69Ga", "quadrupole_coupling_size_MHz": 4.67, "highest_NQR_line_MHz": 2.33}, "Ga2": {"Vzz_1e21_V_per_m2": 1.83, "asymmetry": 0.0, "Vzz_axis": "along c", "isotope": "69Ga", "quadrupole_coupling_size_MHz": 7.57, "highest_NQR_line_MHz": 3.78}}}, "structure": {"cell": {"a": 4.473, "c": 6.166}, "sites": [["Sc", "1a", 0, 0, 0], ["Mg", "1d", 0.5, 0.5, 0.5], ["Pd", "4i", 0, 0.5, 0.2547], ["Ga", "1b", 0, 0, 0.5], ["Ga", "1c", 0.5, 0.5, 0]], "relaxed_in": "r²SCAN", "starting_structure": "a calculated one from the Open Quantum Materials Database"}, "ground_state": {"method": "r²SCAN", "program": "our DFT code", "energy_above_hull_meV_per_atom": 11, "magnetic_order": "none"}, "notes_on_the_results": {"notes": ["In 10²¹ V/m², Vzz comes out as −0.14 (asymmetry 0.00) at Sc. That isn't given as a value, since it changes much with the k-points.", "By Löwdin's projections, Ga1's p orbital along the axis of Vzz holds 0.88 electrons, and the two across it 0.91 each on average; Ga2's p orbital along the axis of Vzz holds 0.87 electrons, and the two across it 0.88 each on average. These counts move charge from anions to cations, so they compare only between sites with like neighbours, and to about 0.03 electron. In our tests an imbalance of under 0.2 electron followed the gradient poorly.", "At Mg and Pd, a coarser mesh of k-points may change the gradient by up to a quarter, or by 0.04 × 10²¹ V/m² where it is small."]}, "run_times": {"this_property": ["Our DFT code, r²SCAN single point with electric field gradients (8 atoms, 3,042 k-points): 16 s on 16 vCPUs (AMD EPYC).", "Our DFT code, r²SCAN single point with electric field gradients (8 atoms, 1,400 k-points): 29 s on 4 vCPUs (AMD EPYC).", "Our DFT code, r²SCAN single point (8 atoms, 720 k-points): 24 s on 4 vCPUs (AMD EPYC).", "Together these used 7.8 vCPU-minutes."]}}